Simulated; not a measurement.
{"formula": "Ca2MgZnBi4", "space_group": "I-4m2", "property": "Bader charges", "method": {"name": "r²SCAN+rVV10, with Bader's analysis of the density", "program": "our DFT code", "known_error": "In our tests on over 100 crystals, our DFT code's and VASP's mean charges of an element differed by 0.01 e in the median, and by about 0.3 e at most, in perchlorates, where our DFT code's match a calculation with all the electrons."}, "notes": ["Sites are numbered by element in the order of the structure's list, and are given only where an element's atoms differ by 0.05 e or more.", "A Bader charge is not an oxidation state: in a salt it's usually smaller, and in an alloy it also counts how the atoms share the space.", "Our own script averages the atoms' charges, and gives any maximum of the density on a bond between two like atoms of a non-metal or metalloid to those atoms.", "Electrons between the atoms, as in an electride, count as an atom's unless the density has a maximum there.", "The values leave out spin–orbit coupling."], "structure": {"cell": {"a": 4.482, "c": 22.491}, "sites": [["Ca", "4e", 0, 0, 0.1128], ["Mg", "2c", 0, 0.5, 0.25], ["Zn", "2d", 0, 0.5, 0.75], ["Bi", "4e", 0, 0, 0.3329], ["Bi", "4f", 0, 0.5, 0.5011]], "relaxed_in": "r²SCAN+rVV10", "starting_structure": "a calculated one from the Open Quantum Materials Database"}, "values": {"mean_charges_e": {"Ca": 1.39, "Mg": 1.54, "Zn": -0.04, "Bi": -1.07}, "charges_of_unlike_sites_e": {"Bi1": -1.52, "Bi2": -0.63}, "mean_basin_volumes_Å3": {"Ca": 15.7, "Mg": 7.3, "Zn": 21.4, "Bi": 41.5}}, "ground_state": {"method": "r²SCAN+rVV10", "program": "our DFT code", "energy_above_hull_meV_per_atom": 35, "magnetic_order": "none"}, "run_times": {"this_property": ["Our DFT code, r²SCAN+rVV10 single point with Bader charges (8 atoms, 512 k-points): 42 s on 4 vCPUs (AMD EPYC)."]}}